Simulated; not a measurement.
{"formula": "Ti3NiIr2In2Al", "space_group": "Amm2", "property": "Bader charges", "method": {"name": "r²SCAN, with Bader's analysis of the density", "program": "our DFT code", "known_error": "In our tests on over 100 crystals, our DFT code's and VASP's mean charges of an element differed by 0.01 e in the median, and by about 0.3 e at most, in perchlorates, where our DFT code's match a calculation with all the electrons."}, "notes": ["A Bader charge is not an oxidation state: in a salt it's usually smaller, and in an alloy it also counts how the atoms share the space.", "Our own script averages the atoms' charges, and gives any maximum of the density on a bond between two like atoms of a non-metal or metalloid to those atoms.", "Electrons between the atoms, as in an electride, count as an atom's unless the density has a maximum there.", "The values leave out spin–orbit coupling."], "values": {"mean_charges_e": {"Ti": 1.45, "Ni": -1.61, "Ir": -2.22, "In": -0.01, "Al": 1.71}, "mean_basin_volumes_Å3": {"Ti": 10.2, "Ni": 18.1, "Ir": 25.1, "In": 18.4, "Al": 7.2}}, "structure": {"cell": {"a": 3.07, "b": 12.691, "c": 7.346}, "sites": [["Ti", "2a", 0, 0, 0], ["Ti", "4d", 0, 0.192, 0.3945], ["Ni", "2a", 0, 0, 0.5668], ["Ir", "4e", 0.5, 0.1623, 0.1055], ["In", "4e", 0.5, 0.1318, 0.7298], ["Al", "2b", 0.5, 0, 0.3234]], "relaxed_in": "r²SCAN", "starting_structure": "a calculated one from the Open Quantum Materials Database"}, "ground_state": {"method": "r²SCAN", "program": "our DFT code", "energy_above_hull_meV_per_atom": 31, "magnetic_order": "none"}, "run_times": {"this_property": ["Our DFT code, r²SCAN single point with Bader charges (9 atoms, 624 k-points): 54 s on 4 vCPUs (AMD EPYC)."]}}